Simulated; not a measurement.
{"formula": "FeTe2", "space_group": "Pnnm", "property": "Mössbauer parameters", "of": {"nucleus": "57Fe"}, "method": {"name": "r²SCAN", "program": "dft", "known_error": "In our tests its isomer shifts missed 37 measured ones by 0.07 mm/s on average, and its splittings were typically a quarter off, but far more in FeSi, FeP and FeSe and where d orbitals are nearly degenerate."}, "notes": ["The parameters are for atoms at rest. The splitting has the sign of eQVzz, for the excited nucleus's tabulated quadrupole moment Q of +160 mb (Stone, IAEA, INDC(NDS)-0833, 2021).", "The isomer shift is against α-iron, at room temperature, from the density at the nucleus by a straight line that is fitted to measured shifts.", "Spin–orbit coupling is left out, which can move the gradients at and beside Te. In our tests it moved some heavy elements' by next to nothing, and Bi's in Bi₂Se₃ by over half."], "caution": "The crystal's structure or ground state is in some doubt; see the notes after the results.", "values": {"sites": {"Fe": {"isomer_shift_mm_per_s": 0.44, "quadrupole_splitting_mm_per_s": -0.42, "Vzz_1e21_V_per_m2": -2.43, "asymmetry": 0.53, "Vzz_axis": "along c"}}}, "structure": {"cell": {"a": 5.246, "b": 6.246, "c": 3.88}, "sites": [["Fe", "2a", 0, 0, 0], ["Te", "4g", 0.2242, 0.363, 0]], "relaxed_in": "r²SCAN", "starting_structure": "a calculated one from the Materials Project"}, "measured": ["The measured quadrupole splitting of its Fe atoms is 0.52 mm/s, at room temperature, by Mössbauer spectroscopy, on a polycrystal (Stanek and Fornal, Nukleonika, 2004)."], "ground_state": {"method": "r²SCAN", "program": "dft", "energy_above_hull_meV_per_atom": 25, "magnetic_order": "none"}, "notes_on_the_results": {"notes": ["By Löwdin's projections, Fe's d orbitals hold 7.12 electrons, and dxy + dx²−y² − (dxz + dyz)/2 − dz² is −0.05, with z along the axis of Vzz. These counts move charge from anions to cations, so they compare only between sites with like neighbours, and to about 0.03 electron. A positive imbalance makes Vzz more positive, but uneven p orbitals, which aren't counted, often outweigh it.", "The remaining notes are on the crystal's structure and ground state.", "In r²SCAN, a gap as narrow as this crystal's is often half the real one, or less."]}, "run_times": {"this_property": ["r²SCAN single point with electric field gradients (6 atoms, 280 k-points): 6 s on 4 vCPUs (AMD EPYC).", "r²SCAN single point (6 atoms, 280 k-points): 13 s on 4 vCPUs (Intel Xeon).", "Together these used 76 vCPU-seconds."]}}